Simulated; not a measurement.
{"formula": "CoNiZn2", "space_group": "Cmmm", "property": "relaxed structure and formation energy", "method": {"name": "r²SCAN", "program": "dft", "known_error": "On magnetic metals in our tests, it missed measured formation enthalpies by 0.08 eV per atom and volumes by 2% on average. Its competing phases and elements may have used any of our builds. Put on one zero, their energies agreed within 0.13 meV per atom in nine of ten, but about one magnetic run in fifty ended in another state."}, "notes": ["The hull is built from a list of measured and predicted phases of these elements, in the same method. Most of those were relaxed by a learned potential and then loosely by DFT, which in a few left the potential's cell as it was.", "In our tests the cohesive energies of 22 transition metals missed by 0.4 eV per atom on average, and a compound carries its elements' errors in proportion.", "The states at the Fermi level are averaged over about 0.1 eV.", "The formation energy is relative to ferromagnetic fcc Co (lower in r²SCAN than its usual form), ferromagnetic fcc Ni and hcp Zn.", "r²SCAN puts the magnetic metals Cr, Fe and Co too low in energy beside many of their compounds, so one that has been made can seem unstable, most of all where that element is among its competing phases. In our tests, the formation energies of CoSb, Co₂P, Zr₂Co, HfCo₂, FeGe, FeSi and Cr₃Si lay about 0.1 to 0.2 eV per atom above measured ones, but those of Pt's alloys with Cr or Fe (CrPt₃, FePt, FePt₃ and Fe₃Pt) lay about as far below.", "r²SCAN can give a metal moments that are too large, or that the real one lacks, and can choose the wrong order."], "values": {"formation_energy_eV_per_atom": -0.09, "energy_above_hull_meV_per_atom": 76, "cohesive_energy_eV_per_atom": 3.17, "band_gap_eV": 0.0, "states_at_fermi_level_per_eV_per_atom": 0.31, "unenhanced_sommerfeld_coefficient_mJ_per_K2_per_mol_of_atoms": 0.74, "density_g_per_cm3": 8.77, "volume_Å3_per_atom": 11.76, "magnetic_order": "ferromagnetic", "kind_of_order_is_decided_in_this_method": true, "net_moment_μB_per_formula_unit": 1.22, "dimensions_of_bonding": 3, "is_polar": false, "nearest_neighbours_Å": {"Co–Zn": 2.53, "Ni–Zn": 2.53}, "neighbours": {"Co": "8 Zn at 2.53 Å, 2 Co at 2.56 Å and 2 Ni at 2.62 Å [cuboctahedron]", "Ni": "8 Zn at 2.53 Å, 2 Ni at 2.56 Å and 2 Co at 2.62 Å [cuboctahedron]", "Zn": "4 Co at 2.53 Å, 4 Ni at 2.53 Å and 4 Zn (2 at 2.56 and 2 at 2.62 Å) [cuboctahedron]"}, "lowest_mixture_of_other_formulas": [{"formula": "Ni16Zn53", "space_group": "Cmce", "share_of_atoms": 0.466, "formation_energy_eV_per_atom": -0.201, "structure_is_from": "the Materials Project"}, {"formula": "NiZn", "space_group": "P4/mmm", "share_of_atoms": 0.284, "formation_energy_eV_per_atom": -0.254, "structure_is_from": "the Materials Project"}, {"formula": "Co", "share_of_atoms": 0.25}], "energy_above_that_mixture_meV_per_atom": 76}, "structure": {"cell": {"a": 5.248, "b": 7.004, "c": 2.559}, "sites": [["Co", "2a", 0, 0, 0], ["Ni", "2b", 0.5, 0, 0], ["Zn", "4f", 0.25, 0.25, 0.5]], "relaxed_in": "r²SCAN", "before_relaxation": {"source": "a calculated one from the Alexandria database", "space_group": "Cmmm", "cell": {"a": 5.388, "b": 6.845, "c": 2.635}, "sites": [["Co", "2a", 0, 0, 0], ["Ni", "2b", 0.5, 0, 0], ["Zn", "4f", 0.25, 0.25, 0.5]]}}, "notes_on_the_results": {"notes": ["DFT reaches this structure both by itself and after a learned potential has taken the relaxation's first steps. No distortion of lower symmetry was looked for, except any that an order of spins or orbitals brings, so the crystal may be unstable against one.", "Another structure of this formula, one built by analogy with a form of NiRhZn₂, in space group Fm-3m, lies 6 meV per atom below the crystal. That structure has a formation energy of −0.095 eV per atom and 11.8 Å³ per atom, and is listed with 4 atoms in its primitive cell. On its own mesh of k-points, that structure's gap is zero in r²SCAN."]}, "run_times": {"relaxation_and_ground_state": ["The learned potential PET-OMat, first guess at the structure, which DFT may not use (4 atoms): 17 s on 4 vCPUs (AMD EPYC).", "r²SCAN single point, 12 runs: from 7 s (4 atoms, 704 k-points, light settings) to 30 s (8 atoms, 352 k-points, spin-polarised, light settings) on 4 vCPUs (Intel Xeon), summing to 3.1 min.", "r²SCAN single point, 6 runs (spin-polarised): from 9 s (16 atoms, 192 k-points, light settings) to 3.3 min (16 atoms, 1,280 k-points) on 16 vCPUs (Intel Xeon), summing to 5.0 min.", "r²SCAN relaxation, 9 runs (spin-polarised): from 9 s (4 atoms, 784 k-points, 6 steps) to 4.5 min (16 atoms, 1,280 k-points, 4 steps) on 16 vCPUs (Intel Xeon), summing to 7.9 min.", "r²SCAN relaxation (4 atoms, 288 k-points, spin-polarised, 5 steps): 12 s on 4 vCPUs (Intel Xeon).", "r²SCAN single point with band energies (4 atoms, 5,120 k-points, bands at 708 k-points, spin-polarised): 18 s on 16 vCPUs (Intel Xeon).", "Together these used 3.8 vCPU-hours."]}}